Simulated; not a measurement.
{"formula": "HfCo3B2", "space_group": "P6/mmm", "property": "phonon-limited electrical resistivity", "method": {"name": "An attempt at harmonic phonons and their coupling to the electrons by linear response in r²SCAN, without spin–orbit coupling", "program": "dft", "known_error": "In our tests, several metals that have been made had an imaginary phonon in PBEsol, and of the 48 that didn't, three had one in r²SCAN."}, "notes": ["The remaining notes are on the crystal's structure and ground state.", "A real form can lie above another if it is made at high pressure or temperature. DFT can also misrank two forms, as r²SCAN puts rutile above anatase, and hcp Co above bcc.", "r²SCAN puts the magnetic metals Cr, Fe and Co too low in energy beside many of their compounds, so one that has been made can seem unstable, most of all where that element is among its competing phases."], "caution": "The crystal's structure or ground state is in some doubt; see the notes after the results.", "values": {"resistivity_300K_microohm_cm": null}, "structure": {"cell": {"a": 4.791, "c": 3.025}, "sites": [["Hf", "1a", 0, 0, 0], ["Co", "3g", 0.5, 0, 0.5], ["B", "2c", "1/3", "2/3", 0]], "relaxed_in": "r²SCAN", "starting_structure": "a measured one from the Crystallography Open Database"}, "ground_state": {"method": "r²SCAN", "program": "dft", "energy_above_hull_meV_per_atom": 47, "magnetic_order": "none"}, "notes_on_the_results": {"notes": ["No value is given. In r²SCAN it has an imaginary harmonic phonon, of 15.3i meV at q = (0, 0, 0.5) in the reciprocal axes of the cell that is given. The crystal may distort, or be held by its atoms' own motion, or the functional may be wrong. Over the two modes of that frequency, B has 56% of the atoms' mean square displacement and Co 44%. That displacement is 56% in the plane of a and b and 44% along c. Of the mean square motion between B and its nearest neighbours (Co), nearly all is across the bonds.", "The remaining notes are on the crystal's structure and ground state.", "Another structure of this formula, one from the Materials Project in space group R-3m, lies 15 meV per atom below the crystal."]}, "run_times": {"this_property": ["r²SCAN single point, 2 runs (6 atoms): 5 s (200 k-points) and 9 s (1,936 k-points) on 4 vCPUs (AMD EPYC).", "r²SCAN relaxation (6 atoms, 768 k-points, 4 steps): 10 s on 4 vCPUs (AMD EPYC).", "r²SCAN relaxation (6 atoms, 1,936 k-points, 5 steps): 8 s on 16 vCPUs (AMD EPYC).", "r²SCAN DFPT electron–phonon coupling with its ground state, Boltzmann resistivity and Eliashberg equations, stopped early after an imaginary phonon (6 atoms, 972 k-points, 36-point q-mesh): 2.7 min on 60 vCPUs (Intel Xeon).", "Together these used 2.8 vCPU-hours."]}}